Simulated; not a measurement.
{"formula": "Rh2Zr2O7", "space_group": "Fd-3m", "property": "Bader charges", "method": {"name": "r²SCAN, with Bader's analysis of the density", "program": "our DFT code", "known_error": "In our tests on over 100 crystals, our DFT code's and VASP's mean charges of an element differed by 0.01 e in the median, and by about 0.3 e at most, in perchlorates, where our DFT code's match a calculation with all the electrons."}, "notes": ["Sites are numbered by element in the order of the structure's list, and are given only where an element's atoms differ by 0.05 e or more.", "A Bader charge is not an oxidation state: in a salt it's usually smaller, and in an alloy it also counts how the atoms share the space.", "Our own script averages the atoms' charges, and gives any maximum of the density on a bond between two like atoms of a non-metal or metalloid to those atoms.", "The remaining notes are on the crystal's structure and ground state.", "In our tests on compounds of Rh, Ir, Pd, Pt or Au with oxygen or a halogen, the gap in r²SCAN was typically 30 to 50% narrower than HSE06's, which may itself be too wide."], "values": {"mean_charges_e": {"Rh": 1.36, "Zr": 2.69, "O": -1.16}, "charges_of_unlike_sites_e": {"O1": -1.37, "O2": -1.12}, "mean_basin_volumes_Å3": {"Rh": 12.8, "Zr": 9.9, "O": 10.7}}, "structure": {"origin_choice": 2, "cell": {"a": 9.869}, "sites": [["Rh", "16c", 0, 0, 0], ["Zr", "16d", 0.5, 0.5, 0.5], ["O", "8b", 0.375, 0.375, 0.375], ["O", "48f", 0.3573, 0.125, 0.125]], "relaxed_in": "r²SCAN", "starting_structure": "a calculated one from the Alexandria database"}, "ground_state": {"method": "r²SCAN", "program": "our DFT code", "energy_above_hull_meV_per_atom": 79, "magnetic_order": "none"}, "run_times": {"this_property": ["Our DFT code, r²SCAN single point with Bader charges (22 atoms, 6×6×6 k-mesh): 20 s on 4 vCPUs (AMD EPYC)."]}}